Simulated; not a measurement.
{"formula": "Hf3SnO8", "space_group": "P2", "property": "shifts of the vibrations at Γ with pressure", "method": {"name": "harmonic modes at Γ, from force constants by perturbation theory in r²SCAN, in cells with 2% less and more volume, with the shape and atoms relaxed", "program": "The DFT code, with our own scripts for the modes and their slopes", "known_error": "In our tests on 14 insulators without moments, half of 62 measured slopes, all under 10 cm⁻¹ per GPa, were met within 0.4, and nine in ten within 1.1."}, "notes": ["A Grüneisen parameter is −d ln ν/d ln V, and a slope is that times the frequency over the bulk modulus, both at zero pressure and 0 K.", "In our tests, two codes' Grüneisen parameters differed by up to 0.15 for lines above 170 cm⁻¹, and mostly by up to 0.4 for those from 90 to 150, and none under 90 was compared. For a line near 90 cm⁻¹ that pressure softens fast, they were −5.9 and −4.4.", "Polar modes are taken at their transverse frequencies.", "The cell's angles change too, so the axes' changes needn't add up to the volume's.", "The values leave out spin–orbit coupling.", "The remaining notes are on the crystal's structure and ground state.", "The gap in r²SCAN is typically 20 to 30% too narrow, by our tests."], "values": {"highest_mode_slope_cm-1_per_GPa": 4.7, "highest_mode_gruneisen_parameter": 1.12, "least_gruneisen_parameter_of_modes_from_50_cm-1": -4.6, "modes": [{"frequency_cm-1": 109, "symmetry": "A", "allowed_in": "Raman and infrared", "gruneisen_parameter": -0.5, "slope_cm-1_per_GPa": -0.3, "kinetic_energy_and_motion": "Hf 82%"}, {"frequency_cm-1": 112, "symmetry": "B", "allowed_in": "Raman and infrared", "gruneisen_parameter": 0.5, "slope_cm-1_per_GPa": 0.3, "kinetic_energy_and_motion": "Hf 85%"}, {"frequency_cm-1": 139, "symmetry": "B", "allowed_in": "Raman and infrared", "gruneisen_parameter": 1.0, "slope_cm-1_per_GPa": 0.8, "kinetic_energy_and_motion": "Hf 83%"}, {"frequency_cm-1": 150, "symmetry": "B", "allowed_in": "Raman and infrared", "gruneisen_parameter": 0.0, "slope_cm-1_per_GPa": 0.0, "kinetic_energy_and_motion": "Hf 87%"}, {"frequency_cm-1": 156, "symmetry": "B", "allowed_in": "Raman and infrared", "gruneisen_parameter": -4.6, "slope_cm-1_per_GPa": -3.8, "kinetic_energy_and_motion": "O 61%, Hf 30%"}, {"frequency_cm-1": 174, "symmetry": "A", "allowed_in": "Raman and infrared", "gruneisen_parameter": -0.36, "slope_cm-1_per_GPa": -0.3, "kinetic_energy_and_motion": "Hf 78%, Sn 16%"}, {"frequency_cm-1": 178, "symmetry": "B", "allowed_in": "Raman and infrared", "gruneisen_parameter": -0.24, "slope_cm-1_per_GPa": -0.2, "kinetic_energy_and_motion": "Hf 48%, O 30%, Sn 23%"}, {"frequency_cm-1": 192, "symmetry": "B", "allowed_in": "Raman and infrared", "gruneisen_parameter": -0.45, "slope_cm-1_per_GPa": -0.5, "kinetic_energy_and_motion": "O 55%, Sn 31%"}, {"frequency_cm-1": 207, "symmetry": "B", "allowed_in": "Raman and infrared", "gruneisen_parameter": -1.44, "slope_cm-1_per_GPa": -1.6, "kinetic_energy_and_motion": "O 87%"}, {"frequency_cm-1": 226, "symmetry": "A", "allowed_in": "Raman and infrared", "gruneisen_parameter": 1.03, "slope_cm-1_per_GPa": 1.2, "kinetic_energy_and_motion": "Hf 54%, Sn 33%"}, {"frequency_cm-1": 271, "symmetry": "B", "allowed_in": "Raman and infrared", "gruneisen_parameter": 1.28, "slope_cm-1_per_GPa": 1.9, "kinetic_energy_and_motion": "Hf 42%, O 37%, Sn 21%"}, {"frequency_cm-1": 275, "symmetry": "A", "allowed_in": "Raman and infrared", "gruneisen_parameter": -0.66, "slope_cm-1_per_GPa": -1.0, "kinetic_energy_and_motion": "O 94%"}, {"frequency_cm-1": 277, "symmetry": "A", "allowed_in": "Raman and infrared", "gruneisen_parameter": 0.25, "slope_cm-1_per_GPa": 0.4, "kinetic_energy_and_motion": "O 82%"}, {"frequency_cm-1": 301, "symmetry": "B", "allowed_in": "Raman and infrared", "gruneisen_parameter": 1.18, "slope_cm-1_per_GPa": 1.9, "kinetic_energy_and_motion": "Hf 42%, Sn 32%, O 26%"}, {"frequency_cm-1": 315, "symmetry": "B", "allowed_in": "Raman and infrared", "gruneisen_parameter": 0.84, "slope_cm-1_per_GPa": 1.4, "kinetic_energy_and_motion": "O 98%"}, {"frequency_cm-1": 330, "symmetry": "A", "allowed_in": "Raman and infrared", "gruneisen_parameter": -0.37, "slope_cm-1_per_GPa": -0.7, "kinetic_energy_and_motion": "O 99%"}, {"frequency_cm-1": 362, "symmetry": "B", "allowed_in": "Raman and infrared", "gruneisen_parameter": 2.04, "slope_cm-1_per_GPa": 4.0, "kinetic_energy_and_motion": "O 77%; stretches Hf–O"}, {"frequency_cm-1": 383, "symmetry": "A", "allowed_in": "Raman and infrared", "gruneisen_parameter": -0.35, "slope_cm-1_per_GPa": -0.7, "kinetic_energy_and_motion": "O 97%"}, {"frequency_cm-1": 424, "symmetry": "B", "allowed_in": "Raman and infrared", "gruneisen_parameter": 2.07, "slope_cm-1_per_GPa": 4.7, "kinetic_energy_and_motion": "O 97%; stretches Hf–O"}, {"frequency_cm-1": 426, "symmetry": "A", "allowed_in": "Raman and infrared", "gruneisen_parameter": 1.11, "slope_cm-1_per_GPa": 2.5, "kinetic_energy_and_motion": "O 98%; stretches Hf–O"}, {"frequency_cm-1": 441, "symmetry": "A", "allowed_in": "Raman and infrared", "gruneisen_parameter": 1.19, "slope_cm-1_per_GPa": 2.8, "kinetic_energy_and_motion": "O 97%; stretches Hf–O and Sn–O"}, {"frequency_cm-1": 452, "symmetry": "B", "allowed_in": "Raman and infrared", "gruneisen_parameter": 1.75, "slope_cm-1_per_GPa": 4.2, "kinetic_energy_and_motion": "O 99%; stretches Hf–O"}, {"frequency_cm-1": 483, "symmetry": "B", "allowed_in": "Raman and infrared", "gruneisen_parameter": 1.71, "slope_cm-1_per_GPa": 4.4, "kinetic_energy_and_motion": "O 97%; stretches Hf–O"}, {"frequency_cm-1": 501, "symmetry": "A", "allowed_in": "Raman and infrared", "gruneisen_parameter": 1.56, "slope_cm-1_per_GPa": 4.2, "kinetic_energy_and_motion": "O 98%; stretches Hf–O"}, {"frequency_cm-1": 504, "symmetry": "B", "allowed_in": "Raman and infrared", "gruneisen_parameter": 2.16, "slope_cm-1_per_GPa": 5.8, "kinetic_energy_and_motion": "O 95%; stretches Hf–O and Sn–O"}, {"frequency_cm-1": 534, "symmetry": "B", "allowed_in": "Raman and infrared", "gruneisen_parameter": 1.94, "slope_cm-1_per_GPa": 5.6, "kinetic_energy_and_motion": "O 97%; stretches Hf–O"}, {"frequency_cm-1": 550, "symmetry": "A", "allowed_in": "Raman and infrared", "gruneisen_parameter": 1.77, "slope_cm-1_per_GPa": 5.2, "kinetic_energy_and_motion": "O 98%; stretches Hf–O"}, {"frequency_cm-1": 600, "symmetry": "A", "allowed_in": "Raman and infrared", "gruneisen_parameter": 1.75, "slope_cm-1_per_GPa": 5.6, "kinetic_energy_and_motion": "O 98%; stretches Hf–O"}, {"frequency_cm-1": 636, "symmetry": "B", "allowed_in": "Raman and infrared", "gruneisen_parameter": 1.88, "slope_cm-1_per_GPa": 6.4, "kinetic_energy_and_motion": "O 98%; stretches Hf–O"}, {"frequency_cm-1": 644, "symmetry": "A", "allowed_in": "Raman and infrared", "gruneisen_parameter": 1.34, "slope_cm-1_per_GPa": 4.6, "kinetic_energy_and_motion": "O 100%; stretches Hf–O"}, {"frequency_cm-1": 646, "symmetry": "B", "allowed_in": "Raman and infrared", "gruneisen_parameter": 1.81, "slope_cm-1_per_GPa": 6.3, "kinetic_energy_and_motion": "O 98%; stretches Hf–O"}, {"frequency_cm-1": 684, "symmetry": "A", "allowed_in": "Raman and infrared", "gruneisen_parameter": 1.24, "slope_cm-1_per_GPa": 4.5, "kinetic_energy_and_motion": "O 100%; stretches Hf–O"}, {"frequency_cm-1": 774, "symmetry": "A", "allowed_in": "Raman and infrared", "gruneisen_parameter": 1.12, "slope_cm-1_per_GPa": 4.7, "kinetic_energy_and_motion": "O 99%; stretches Hf–O"}], "bulk_modulus_GPa": 186, "percent_change_of_axes_for_1_percent_of_volume": {"a": 0.12, "b": 0.51, "c": 0.38}}, "structure": {"cell": {"a": 4.882, "b": 5.728, "c": 5.217, "beta": 90.51}, "sites": [["Hf", "1a", 0, 0, 0], ["Hf", "1b", 0, 0.6424, 0.5], ["Hf", "1c", 0.5, 0.4998, 0], ["Sn", "1d", 0.5, 0.1474, 0.5], ["O", "2e", 0.2208, 0.7115, 0.83], ["O", "2e", 0.231, 0.9239, 0.329], ["O", "2e", 0.2729, 0.4225, 0.3251], ["O", "2e", 0.2752, 0.2105, 0.8249]], "relaxed_in": "r²SCAN", "starting_structure": "a calculated one from the Materials Project"}, "ground_state": {"method": "r²SCAN", "program": "dft", "energy_above_hull_meV_per_atom": 34, "magnetic_order": "none"}, "notes_on_the_results": {"notes": ["A separate calculation of its harmonic spectrum, by frozen waves, found no imaginary mode at its own wavevectors."]}, "run_times": {"this_property": ["r²SCAN relaxation in a fixed cell, 9 runs (12 atoms, 256 k-points): from 21 s (3 steps) to 32 s (5 steps) on 16 vCPUs (AMD EPYC), summing to 4.0 min.", "r²SCAN DFPT Γ-point phonons with their ground state, 3 runs (12 atoms, 72 k-points): 27 to 36 s each on 16 vCPUs, summing to 97 s.", "Together these used 89 vCPU-minutes."]}}